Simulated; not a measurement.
{"series": "Ru adatoms on Si(111), with different endings", "what_changes": "the surface's ending", "about": "These values are gathered from the members' own records, and the series may have further members that aren't given here. A pair of members is compared in the methods that have both. The methods disagree on it if two put it in opposite orders, each by more than any stated margin, and it's otherwise too close to tell if one is within that margin. Signs are counted likewise. A percentage is null where the mean size is within the margin. Agreement between methods doesn't show that they're right.", "quantities": [{"quantity": "adsorption energy, in eV", "methods_and_checks": ["Plane-wave PAW in the DFT code. Sites and paths were searched on a learned potential that was corrected to each member's first method, and were converged in every semilocal one, while any hybrid's values are single points. An adsorption energy is from the clean slab and the free atom, and is negative where the atom binds. Against 26 measured adsorption energies of metal atoms, nearly all on metals, r²SCAN+rVV10's median error is 26% (0.53 eV; always guessing the measured median gives 15%), and it binds too strongly in 21. That misses our mark of 10%."], "members": [{"member": "Si(111), with one CH₃ on each top Si atom", "note": "Its own record lists a doubt, and the adatom is only metastable on the surface. A rearranged structure has an adsorption energy of -4.85 eV in r²SCAN+rVV10. The search's lowest site opens no bond of the surface's caps. A separate start, with the atom inside one of the surface's bonds to H, ended with one C–H bond open, 2.17 eV higher in r²SCAN+rVV10. That is only a local minimum, and other such structures, which can be far lower, weren't sought.", "r²SCAN+rVV10": -2.745, "rev-vdW-DF2": -3.216, "PBEsol": -4.145, "HSE06+D3(BJ)": -2.349}, {"member": "Si(111), with one Cl on each top Si atom", "note": "Its own record lists a doubt, and the adatom is only metastable on the surface. A rearranged structure has an adsorption energy of -4.77 eV in r²SCAN+rVV10.", "r²SCAN+rVV10": -4.363, "rev-vdW-DF2": -4.832, "PBEsol": -5.832, "HSE06+D3(BJ)": -3.661}, {"member": "Si(111), with one F on each top Si atom", "note": "Its own record lists a doubt, and the adatom is only metastable on the surface. A rearranged structure has an adsorption energy of -5.00 eV in r²SCAN+rVV10.", "r²SCAN+rVV10": -4.575, "rev-vdW-DF2": -5.031, "PBEsol": -5.995, "HSE06+D3(BJ)": -3.803}, {"member": "Si(111), with one H on each top Si atom", "note": "Its own record lists a doubt, and the adatom is only metastable on the surface. A rearranged structure has an adsorption energy of -4.87 eV in r²SCAN+rVV10. The search's lowest site opens no bond of the surface's caps. A separate start, with the atom inside one of the surface's bonds to H, gives no value, as it stuck in a high minimum in r²SCAN+rVV10, from which rev-vdW-DF2 relaxed on to a lower structure or spin.", "r²SCAN+rVV10": -4.116, "rev-vdW-DF2": -4.621, "PBEsol": -5.673, "HSE06+D3(BJ)": -3.427}], "agreement": {"margin": 0.02, "all methods": {"on_each_member's_sign": {"agree": 4, "disagree": 0}, "on_each_pair's_order": {"agree": 6, "disagree": 0}}, "rev-vdW-DF2 against r²SCAN+rVV10": {"on_each_member's_sign": {"agree": 4, "disagree": 0}, "on_each_pair's_order": {"agree": 6, "disagree": 0}, "mean_difference": -0.475, "mean_absolute_difference_as_percent_of_the_mean_size": 12.0, "mean_absolute_difference_in_changes_between_members_as_percent_of_their_mean_size": 2.6}, "PBEsol against r²SCAN+rVV10": {"on_each_member's_sign": {"agree": 4, "disagree": 0}, "on_each_pair's_order": {"agree": 6, "disagree": 0}, "mean_difference": -1.46, "mean_absolute_difference_as_percent_of_the_mean_size": 37.0, "mean_absolute_difference_in_changes_between_members_as_percent_of_their_mean_size": 9.1}, "HSE06+D3(BJ) against r²SCAN+rVV10": {"on_each_member's_sign": {"agree": 4, "disagree": 0}, "on_each_pair's_order": {"agree": 6, "disagree": 0}, "mean_difference": 0.64, "mean_absolute_difference_as_percent_of_the_mean_size": 16.2, "mean_absolute_difference_in_changes_between_members_as_percent_of_their_mean_size": 19.9}}}]}